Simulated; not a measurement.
{"formula": "Ti7MoN8", "space_group": "Fm-3m", "property": "vacancy", "of": {"defect": "Ti vacancy", "charge": 0}, "method": {"name": "r²SCAN supercell, relaxed in a fixed cell", "program": "dft", "known_error": "In 25 pure metals the vacancy's energy was 0.3 eV from the measured one on average and up to 1.1 eV off; no alloy or metallic compound was checked, and of magnetic compounds only two oxides, whose O vacancies were 0.3 and 0.9 eV too high."}, "notes": ["An element's sites are numbered in the order in which the structure lists them."], "structure": {"cell": {"a": 8.484}, "sites": [["Ti", "4a", 0, 0, 0], ["Ti", "24d", 0, 0.25, 0.25], ["Mo", "4b", 0.5, 0.5, 0.5], ["N", "8c", 0.25, 0.25, 0.25], ["N", "24e", 0.2448, 0, 0]], "relaxed_in": "r²SCAN", "starting_structure": "an ordered model of a disordered alloy, made by putting other elements into a structure from the Materials Project or the Crystallography Open Database and relaxing it with the learned potential PET-OMat"}, "values": {"formation_energy_with_its_atom_put_in_its_element_eV": null, "element_as": null, "change_of_net_moment_muB": null}, "ground_state": {"method": "r²SCAN", "program": "dft", "energy_above_hull_meV_per_atom": 29, "magnetic_order": "none"}, "notes_on_the_results": {"notes": ["Its energy isn't settled. The crystal itself has a lower form, into which the defect lets it relax. With the atom put back, the supercell of 96 atoms relaxes to 3 meV per atom under the crystal, or 0.24 eV in all. There Mo has moved furthest, by 0.11 Å, and to within 0.1 Å the space group is C2/m. In a metal, so small a gain may come from the sampling of k-points. In a supercell of 96 atoms that repeats every 10.4 Å, the calculation gave 2.50 eV for the vacancy on Ti1, against ω-Ti (space group P6/mmm, lower in r²SCAN than its usual form). The vacancy is set against the supercell relaxed without it, which lies 0.24 eV under the undistorted crystal. A lone vacancy's energy in this crystal may be very different, so nothing here counts as a value. A learned potential (PET-OMat) gave DFT its first guess."]}, "run_times": {"this_property": ["The learned potential PET-OMat, relaxations of a supercell with a vacancy (95 atoms, 2 defect positions): 48 s on 16 vCPUs (AMD EPYC).", "r²SCAN relaxation in a fixed cell, 3 runs (3×3×3 k-mesh, 6 steps): from 52 s (96 atoms) to 71 s (95 atoms) on 16 vCPUs (AMD EPYC), summing to 3.2 min.", "r²SCAN single point, 8 runs: from 32 s (95 atoms, 3×3×3 k-mesh) to 4.4 min (95 atoms, 180 k-points) on 16 vCPUs (AMD EPYC), summing to 14 min.", "r²SCAN single point, 2 runs (16 atoms): 11 s (162 k-points) and 52 s (1,080 k-points) on 4 vCPUs (AMD EPYC).", "Together these used 5.0 vCPU-hours.", "Its runs, timed or not, include those on the perfect crystal, but not any shared ones behind its element's energy."]}}